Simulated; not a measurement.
{"formula": "BaAgSF", "space_group": "P4/nmm", "property": "point defect", "of": {"defect": "F vacancy"}, "method": {"name": "r²SCAN supercell at one k-point, searched from several starting structures in PBEsol, corrected for its size, and set against HSE06's band edges", "program": "VASP 6.6.1, with our DFT code for the band edges and the permittivity, and pydefect 0.10.1 for the correction", "known_error": "Seven anion vacancies' levels were 0.6 eV from measured ones on average; formation energies were 0.5 eV off for Schottky and Frenkel pairs, nearly all in halides, and a like calculation of neutral oxygen vacancies was 0.8 eV off."}, "notes": ["Charges from +1 to −1 were calculated, in a supercell of 48 atoms whose images lie 9.5 Å apart. There, at one mean-value k-point, away from Γ, VASP relaxed seven defect structures with PBEsol, and then, with r²SCAN, the best at each charge that the defect held. A relaxation stops, often at its first step in the second functional, once it is predicted to gain under 4 meV more in the first or 8 meV in the second, and that gain is counted. One that runs out of steps may have up to 50 meV left. The size correction (after Kumagai and Oba) uses a static permittivity of 12.3 to 17.7 by axis.", "The remaining notes are on the crystal's structure and ground state.", "r²SCAN puts Cu's and Ag's filled d levels too high, so such a compound's gap is typically 0.6 to 1.1 eV too narrow, and can close."], "caution": "Some of these results are doubtful; see the notes after them.", "values": {"host_band_gap_eV": 2.52, "stable_charges": [1, -1], "further_charges_may_be_stable": true, "transition_levels": [{"charges": "+1/-1", "above_valence_band_eV": 2.47, "below_conduction_band_eV": 0.06}], "formation_energy_with_fermi_level_at_valence_band_top_eV": {"+1": -0.07, "-1": 4.87}, "formation_energy_with_fermi_level_in_mid_gap_eV": 1.19, "growth_for_these_energies": {"favours_the_defect": "most", "chemical_potentials_from_elements_at_0_K_eV": {"F": -4.24}, "in_equilibrium_with": ["elemental Ag", "solid BaS from the Materials Project"]}, "opposite_growth": {"chemical_potentials_from_elements_at_0_K_eV": {"F": -3.66}, "in_equilibrium_with": ["solid BaF₂ from the Materials Project", "solid AgS₂ (structure by analogy)", "solid Ag₂S from the Materials Project"], "adds_to_formation_energy_eV": 0.58}}, "structure": {"origin_choice": 2, "cell": {"a": 4.245, "c": 9.37}, "sites": [["Ag", "2a", 0.75, 0.25, 0], ["Ba", "2c", 0.25, 0.25, 0.3339], ["S", "2c", 0.25, 0.25, 0.8239], ["F", "2b", 0.75, 0.25, 0.5]], "relaxed_in": "r²SCAN", "starting_structure": "a calculated one from the Materials Project"}, "ground_state": {"method": "r²SCAN", "program": "our DFT code", "energy_above_hull_meV_per_atom": 0, "magnetic_order": "none"}, "notes_on_the_results": {"notes": ["Aligned by the mean electrostatic potential, HSE06's valence-band top lies 0.47 eV below r²SCAN's, and its conduction-band bottom 0.18 eV above r²SCAN's, whose gap is 1.87 eV with the supercell's settings. Unless it is said below, a deep level stays put while those edges move, so its depth changes by that edge's shift.", "The level (+1/−1) takes more than one electron at once, but there the charge 0 lies 0.03 eV higher by a hydrogen-like estimate, so near that a negative U isn't shown.", "At a charge of +1, its 4 nearest Ba (at first 2.63 Å away) move about 0.15 Å outwards, and its 4 nearest F (at first 3.00 Å away) move about 0.15 Å inwards. At a charge of −1, one S atom nearby moves 1.0 Å towards the site, and then has 4 Ag at 2.69 to 3.41 Å, 5 Ba at 2.96 to 3.62 Å and 2 F at 3.14 to 3.19 Å, while one other S atom moves 0.5 Å towards the site.", "F₂ is taken as no richer than at 1000 K and 1 bar, and all else is at 0 K. With the Fermi level less than 0.07 eV above the valence-band top its energy is below zero, so it would form until it had pushed the Fermi level back.", "The level (+1/−1) lies so near the conduction-band bottom that the charge −1 may not be stable. Only the nearest neighbours are listed, so longer bonds may be left out. HSE06 often makes so wide a gap too narrow, by a few tenths of an eV or, in the widest, by over 2 eV, so levels may lie further from one edge or both than is given, and one just inside the true gap may be missed. The edges' error also passes into the formation energies of charged states, and of those with a shallow or localised carrier."]}, "run_times": {"this_property": ["Our DFT code, r²SCAN single point (8 atoms, 64 k-points): 4 s on 4 vCPUs (Intel Xeon 6975P-C).", "Our DFT code, HSE06 single point (8 atoms, 64 k-points): 10 s on 16 vCPUs (AMD EPYC).", "Our DFT code, r²SCAN single point with band energies (8 atoms, 147 k-points, bands at 4 k-points): 12 s on 4 vCPUs (Intel Xeon Platinum 8259CL).", "Our DFT code, r²SCAN DFPT Γ-point phonons, permittivity and Born charges with their ground state (8 atoms, 100 k-points, further k-points of its own for the field's response): 27 s on 16 vCPUs (AMD EPYC).", "pydefect, finite-size charge corrections, 6 runs: 2 to 5 s each on 4 vCPUs (Intel Xeon), summing to 19 s.", "Its runs, timed or not, include those on the perfect crystal, and any on an element, but not those behind its hull of competing phases."]}}